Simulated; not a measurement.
{"formula": "LaGe3", "space_group": "Cmcm", "property": "plasma frequency and Fermi velocity", "method": {"name": "r²SCAN", "program": "The DFT code and BoltzTraP2 26.3.1", "known_error": "In our tests on 28 metals, its plasma frequencies missed the measured ones by 13% in the median and were mostly too high, most of all in the magnets Fe and FeSn, at 1.7 and 2.6 times the measured."}, "notes": ["BoltzTraP2 interpolated the bands from 3492 irreducible k-points. The sums over the Fermi surface are at 300 K, without spin–orbit coupling. The plasma frequency is Drude's, unscreened. All electrons are taken to have one mean free path λ, which isn't calculated. Correlations that make electrons heavier are left out."], "structure": {"cell": {"a": 4.122, "b": 22.647, "c": 3.983}, "sites": [["La", "4c", 0, 0.0872, 0.25], ["Ge", "4c", 0, 0.4669, 0.25], ["Ge", "4c", 0, 0.6942, 0.25], ["Ge", "4c", 0, 0.8031, 0.25]], "relaxed_in": "r²SCAN", "starting_structure": "a calculated one from the Alexandria database"}, "values": {"plasma_frequency_eV": 4.92, "rms_fermi_velocity_1e5_m_per_s": 8.02, "resistivity_times_mean_free_path_1e-16_ohm_m2": 18.0, "lowest_plasma_frequency_eV": 1.87, "highest_plasma_frequency_eV": 6.04, "resistivity_times_mean_free_path_along_best_axis_1e-16_ohm_m2": 13.0, "resistivity_times_mean_free_path_along_worst_axis_1e-16_ohm_m2": 71.8}, "ground_state": {"method": "r²SCAN", "program": "dft", "energy_above_hull_meV_per_atom": 79, "magnetic_order": "none"}, "notes_on_the_results": {"notes": ["The plasma frequency is 6.04 eV along c, 5.71 along a and 1.87 along b, with a root mean square of 4.92. On their own k-mesh, these sums have 0.33 states per eV and atom at the Fermi level.", "The resistivity times λ is 13.0 × 10⁻¹⁶ Ω m² along c, 13.2 along a and 71.8 along b, with a harmonic mean of 18.0."]}, "run_times": {"this_property": ["r²SCAN single point with band energies (8 atoms, 240 k-points, bands at 90 k-points): 28 s on 4 vCPUs (Intel Xeon).", "r²SCAN single point with band energies, 9 runs (8 atoms, 240 k-points): from 10 s (bands at 495 k-points) to 55 s (bands at 1,746 k-points) on 16 vCPUs, summing to 4.4 min.", "BoltzTraP2, band interpolation and Boltzmann transport, 4 runs (8 atoms, 5 bands): from 5 s (90 irreducible k-points) to 11 s (1,332 irreducible k-points) on 4 vCPUs (Intel Xeon), summing to 30 s.", "BoltzTraP2, band interpolation and Boltzmann transport (8 atoms, 5 bands, 3,492 irreducible k-points): 36 s on 32 vCPUs (AMD EPYC).", "Together these used 93 vCPU-minutes."]}}